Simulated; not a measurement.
{"material": "amorphous LuScO₃ on 4H-SiC", "family": "amorphous insulators on GaN and silicon carbide", "design": {"channel": "4H-SiC", "host": "Lu", "guest": "Sc", "share": 0.5, "nitrogen": 0}, "what": "one cell of amorphous LuScO₃", "formula": "Lu21Sc21O63", "method": "Quenched from the melt with the learned potential PET-MAD, which also gave the vibrations, and relaxed with its cell in r²SCAN (our DFT code). The gap with vibrations is from one snapshot, so its difference from the gap at rest is noisy. A gap is at Γ. It passes over one filled level for every 20 anions, and up to as many empty ones that are spread over fewer than ten atoms. The optical permittivity is from r²SCAN in VASP.", "check_against_measurements": {"summary": "Barriers for holes were compared with 18 photoemission values from three groups, mostly of simple oxides on GaN. A change of insulator within one group's values was 0.63 eV off, against 1.03 eV for predicting no change, but among the metal oxides alone it was hardly better than predicting no change. Barriers for electrons failed the same check (1.6 eV off, no better than no change), and oxynitrides, the interface's own dipole and the other properties are unchecked.", "properties": {"barrier for holes": {"bar": "missed, with an error in a change of 0.63 eV, where 0.5 was allowed and predicting no change gives 1.03", "least_change_taken_as_resolved": "0.65 eV"}}, "failed": {"barrier for electrons": "an error in a change of 1.63 eV, against a bar of 0.50 and 1.60 for predicting no change"}}, "known_limit": "Against 12 measured cases on GaN and SiC, ten of this method's conduction edges were within about 0.8 eV, as often high as low. MgO's was about 3 eV too low, and that of an oxide of Al and Ti 1.5 eV too high. So a change in the barrier for electrons between insulators was no better than predicting none.", "caveats": ["By our own rule, a cell is partly crystallised if its cations' strongest Bragg peak is over half a perfect crystal's. Glassy ones have 0.15 to 0.4 of it, and some lie between.", "The hybrid's gaps of these glasses can miss those of real films by about 2 eV either way. Silica's is 9.9 eV against a measured 8.9 (Afanas'ev and Stesmans, 2000), and MgO's barriers on GaN are 2.3 eV for holes and 0.1 for electrons, against a measured 1.2 and 2.8 (Supardan and colleagues, 2019)."], "quench_ps": 15.0, "partly_crystallised": false, "density_g_cm3": 6.831, "optical_permittivity_zz": 3.988, "gap_ev": {"r2scan": 4.17, "hse06": 5.314, "dielectric_dependent_pbe0": 6.045, "dielectric_dependent_pbe0_with_vibrations": 5.811}, "cations": {"Lu": {"anions_around": 6.429, "median_bond_angstrom": 2.246}, "Sc": {"anions_around": 5.571, "median_bond_angstrom": 2.091}}, "largest_force_left_ev_angstrom": 0.026, "structure_from_learned_potential": {"lattice_angstrom": [[11.133, 0.0, 0.0], [0.0, 11.133, 0.0], [0.0, 0.0, 11.133]], "sites_fractional": [["O", 0.2588, 0.0018, 0.3149], ["Lu", 0.881, 0.0805, 0.608], ["Sc", 0.269, 0.4319, 0.3077], ["Sc", 0.3974, 0.2318, 0.4746], ["Lu", 0.8903, 0.7492, 0.5423], ["Lu", 0.5209, 0.4834, 0.5313], ["O", 0.7164, 0.0149, 0.2366], ["O", 0.8103, 0.1563, 0.0143], ["O", 0.035, 0.2437, 0.157], ["O", 0.6315, 0.4532, 0.1372], ["O", 0.4849, 0.2495, 0.6372], ["O", 0.1046, 0.4563, 0.7137], ["Sc", 0.0421, 0.8464, 0.0657], ["Sc", 0.6347, 0.2693, 0.7584], ["O", 0.3043, 0.149, 0.8673], ["Sc", 0.3592, 0.2338, 0.0171], ["Lu", 0.7075, 0.568, 0.7616], ["Sc", 0.9307, 0.1262, 0.8815], ["Lu", 0.0499, 0.4108, 0.0579], ["Lu", 0.8888, 0.1363, 0.2199], ["O", 0.1691, 0.5195, 0.1717], ["O", 0.0282, 0.2757, 0.9009], ["O", 0.5591, 0.9721, 0.6056], ["O", 0.3862, 0.6313, 0.886], ["O", 0.5896, 0.6334, 0.4133], ["Lu", 0.2527, 0.6551, 0.0554], ["Sc", 0.3445, 0.9372, 0.4708], ["O", 0.2084, 0.6835, 0.7192], ["O", 0.971, 0.3042, 0.5729], ["Sc", 0.1807, 0.171, 0.2356], ["O", 0.7584, 0.1532, 0.4808], ["O", 0.9469, 0.9438, 0.1902], ["Sc", 0.3656, 0.7668, 0.7632], ["O", 0.3399, 0.5063, 0.6009], ["O", 0.8958, 0.5454, 0.7141], ["Sc", 0.9507, 0.3692, 0.7737], ["O", 0.4909, 0.1373, 0.3529], ["Lu", 0.6479, 0.0486, 0.0493], ["Sc", 0.7952, 0.8475, 0.2668], ["O", 0.278, 0.9322, 0.7648], ["O", 0.5566, 0.6193, 0.6671], ["O", 0.7409, 0.7748, 0.7017], ["O", 0.673, 0.4108, 0.6454], ["Sc", 0.2549, 0.6567, 0.5297], ["Lu", 0.5707, 0.3014, 0.2566], ["O", 0.7294, 0.8515, 0.4423], ["O", 0.8219, 0.2358, 0.7489], ["O", 0.5812, 0.1066, 0.8365], ["O", 0.2377, 0.2578, 0.3917], ["Lu", 0.7408, 0.5444, 0.3049], ["Sc", 0.0233, 0.4853, 0.5462], ["O", 0.9075, 0.5326, 0.1837], ["O", 0.8734, 0.4537, 0.9611], ["O", 0.4334, 0.384, 0.3787], ["Sc", 0.217, 0.0011, 0.9291], ["Lu", 0.047, 0.6097, 0.3], ["O", 0.7176, 0.7081, 0.1819], ["Lu", 0.6339, 0.022, 0.4199], ["Sc", 0.859, 0.8386, 0.8417], ["O", 0.0293, 0.9813, 0.9319], ["O", 0.935, 0.7276, 0.9707], ["O", 0.6629, 0.6337, 0.939], ["Lu", 0.7872, 0.3421, 0.5132], ["O", 0.0581, 0.0891, 0.6803], ["O", 0.2881, 0.307, 0.1664], ["O", 0.4789, 0.8902, 0.3543], ["O", 0.5071, 0.9173, 0.1016], ["O", 0.035, 0.1081, 0.3669], ["O", 0.9843, 0.7847, 0.7278], ["O", 0.3775, 0.389, 0.9267], ["Lu", 0.0726, 0.9075, 0.3502], ["Sc", 0.4115, 0.0219, 0.211], ["Lu", 0.5875, 0.772, 0.5589], ["Sc", 0.6426, 0.9493, 0.7722], ["O", 0.3001, 0.094, 0.5608], ["O", 0.065, 0.6578, 0.5164], ["O", 0.2718, 0.0764, 0.0934], ["O", 0.3173, 0.6231, 0.3579], ["O", 0.7095, 0.8899, 0.9491], ["O", 0.7593, 0.2749, 0.2119], ["O", 0.1252, 0.7631, 0.2031], ["O", 0.4466, 0.6585, 0.1072], ["O", 0.1933, 0.8518, 0.4938], ["Lu", 0.1152, 0.9039, 0.6608], ["Lu", 0.4072, 0.0868, 0.7265], ["Lu", 0.2846, 0.4889, 0.7874], ["Sc", 0.8152, 0.6162, 0.0481], ["O", 0.5038, 0.8557, 0.8367], ["O", 0.1205, 0.4598, 0.404], ["O", 0.1417, 0.5472, 0.9318], ["O", 0.9632, 0.9248, 0.5262], ["O", 0.6394, 0.3838, 0.8939], ["O", 0.8249, 0.0007, 0.7691], ["Lu", 0.118, 0.1885, 0.5195], ["Lu", 0.4683, 0.7097, 0.2887], ["O", 0.5125, 0.1773, 0.1052], ["O", 0.6566, 0.4002, 0.397], ["Lu", 0.5134, 0.5071, 0.9892], ["Sc", 0.0512, 0.626, 0.7934], ["Sc", 0.5576, 0.7831, 0.9922], ["Sc", 0.7533, 0.3384, 0.0391], ["O", 0.3942, 0.7802, 0.5762], ["O", 0.2073, 0.8271, 0.9855], ["O", 0.864, 0.5217, 0.4535], ["O", 0.9264, 0.7573, 0.3479]]}, "structure_after_r2scan": {"lattice_angstrom": [[11.15, 0.146, 0.069], [0.146, 11.257, -0.113], [0.069, -0.113, 10.901]], "sites_fractional": [["O", 0.2565, 0.0084, 0.334], ["Lu", 0.8798, 0.1048, 0.6266], ["Sc", 0.262, 0.436, 0.3075], ["Sc", 0.3897, 0.2458, 0.4811], ["Lu", 0.8923, 0.7713, 0.545], ["Lu", 0.5214, 0.5101, 0.4935], ["O", 0.6981, 0.0085, 0.2247], ["O", 0.8056, 0.154, 0.0328], ["O", 0.0121, 0.2431, 0.1707], ["O", 0.6413, 0.3873, 0.0888], ["O", 0.4509, 0.2602, 0.6593], ["O", 0.134, 0.3822, 0.6677], ["Sc", 0.0478, 0.8405, 0.0739], ["Sc", 0.6215, 0.2619, 0.7155], ["O", 0.3014, 0.1324, 0.8868], ["Sc", 0.3444, 0.2343, 0.0266], ["Lu", 0.7213, 0.5483, 0.7267], ["Sc", 0.9555, 0.1253, 0.8976], ["Lu", 0.0582, 0.4009, 0.0766], ["Lu", 0.8785, 0.1273, 0.2235], ["O", 0.1766, 0.5355, 0.1637], ["O", 0.0541, 0.2689, 0.921], ["O", 0.5358, 0.9759, 0.6088], ["O", 0.397, 0.6058, 0.8602], ["O", 0.586, 0.6628, 0.3862], ["Lu", 0.2727, 0.6221, 0.0237], ["Sc", 0.3445, 0.9444, 0.4877], ["O", 0.2125, 0.6614, 0.718], ["O", 0.9401, 0.3005, 0.5699], ["Sc", 0.1643, 0.1758, 0.2503], ["O", 0.7066, 0.1655, 0.5722], ["O", 0.9394, 0.9421, 0.2016], ["Sc", 0.3724, 0.7559, 0.7596], ["O", 0.3453, 0.5064, 0.577], ["O", 0.9342, 0.5406, 0.7289], ["Sc", 0.9859, 0.3645, 0.788], ["O", 0.4828, 0.1416, 0.3648], ["Lu", 0.6368, 0.0497, 0.0424], ["Sc", 0.7863, 0.8537, 0.2583], ["O", 0.2832, 0.9236, 0.7702], ["O", 0.5795, 0.6286, 0.64], ["O", 0.7475, 0.7935, 0.6919], ["O", 0.6503, 0.4033, 0.6039], ["Sc", 0.2509, 0.6648, 0.5282], ["Lu", 0.5797, 0.2965, 0.2503], ["O", 0.7321, 0.8781, 0.4422], ["O", 0.8433, 0.2473, 0.7965], ["O", 0.5825, 0.1102, 0.8359], ["O", 0.2342, 0.268, 0.3989], ["Lu", 0.7632, 0.5862, 0.3153], ["Sc", 0.0112, 0.4888, 0.5463], ["O", 0.9151, 0.5385, 0.1852], ["O", 0.8885, 0.4446, 0.9582], ["O", 0.4362, 0.3801, 0.3612], ["Sc", 0.2387, 0.9798, 0.9523], ["Lu", 0.056, 0.626, 0.2984], ["O", 0.7209, 0.7135, 0.1573], ["Lu", 0.6384, 0.0482, 0.4235], ["Sc", 0.8531, 0.8384, 0.8398], ["O", 0.0551, 0.9794, 0.9492], ["O", 0.9448, 0.7255, 0.9677], ["O", 0.6823, 0.6255, 0.9172], ["Lu", 0.7761, 0.338, 0.4754], ["O", 0.0536, 0.1116, 0.7071], ["O", 0.241, 0.3152, 0.1589], ["O", 0.4767, 0.8981, 0.3632], ["O", 0.492, 0.9024, 0.1042], ["O", 0.0308, 0.1202, 0.3789], ["O", 0.9931, 0.7947, 0.7304], ["O", 0.3814, 0.3825, 0.9334], ["Lu", 0.0804, 0.9295, 0.3646], ["Sc", 0.4105, 0.0236, 0.2237], ["Lu", 0.5866, 0.7881, 0.5431], ["Sc", 0.6406, 0.9505, 0.7675], ["O", 0.2898, 0.1041, 0.5729], ["O", 0.0621, 0.6582, 0.5071], ["O", 0.2638, 0.0736, 0.1135], ["O", 0.317, 0.6239, 0.3531], ["O", 0.7075, 0.8914, 0.9492], ["O", 0.7373, 0.2076, 0.3335], ["O", 0.1232, 0.7882, 0.2267], ["O", 0.4612, 0.6424, 0.0927], ["O", 0.1904, 0.8591, 0.5115], ["Lu", 0.1118, 0.9283, 0.6786], ["Lu", 0.4013, 0.0876, 0.7335], ["Lu", 0.2918, 0.4639, 0.7617], ["Sc", 0.8274, 0.6059, 0.0352], ["O", 0.512, 0.8426, 0.8343], ["O", 0.0995, 0.4577, 0.3883], ["O", 0.145, 0.5167, 0.9088], ["O", 0.9623, 0.944, 0.5358], ["O", 0.6491, 0.3973, 0.8391], ["O", 0.8343, 0.0058, 0.7843], ["Lu", 0.1193, 0.219, 0.5473], ["Lu", 0.4523, 0.7273, 0.2702], ["O", 0.4933, 0.1663, 0.1162], ["O", 0.6651, 0.4354, 0.3514], ["Lu", 0.5301, 0.4925, 0.9667], ["Sc", 0.0588, 0.645, 0.8124], ["Sc", 0.5762, 0.7731, 0.9938], ["Sc", 0.7639, 0.3221, 0.9632], ["O", 0.3938, 0.7744, 0.5738], ["O", 0.2085, 0.7937, 0.9819], ["O", 0.8413, 0.5343, 0.4919], ["O", 0.8947, 0.7351, 0.3467]]}, "run_times": ["r²SCAN and HSE06 on the channel's crystal in our DFT code (8 atoms): 8 s on 16 vCPUs (Intel Xeon).", "melt, quench and vibrations of the glass with PET-MAD, 6 runs (105 atoms): 1,645 to 2,265 s each on 4 vCPUs (AMD EPYC).", "r²SCAN relaxation of the glass in our DFT code, 6 runs (105 atoms): 235 to 772 s each on 16 vCPUs (AMD EPYC, Intel Xeon).", "levels of the glass in our DFT code, once with HSE06 and twice with dielectric-dependent PBE0, 6 runs (105 atoms): 438 to 767 s each on 16 vCPUs (AMD EPYC, Intel Xeon).", "melt and quench of the insulator on the channel with PET-MAD, 10 runs (275 atoms): 1,118 to 1,828 s each on 16 vCPUs (AMD EPYC).", "r²SCAN relaxation of the stack in our DFT code, 10 runs (371 atoms): 284 to 699 s each on 16 vCPUs (AMD EPYC, Intel Xeon)."]}